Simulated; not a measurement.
{"formula": "Cu2CoSnS4", "space_group": "I-42m", "property": "the electronic and static permittivities, Born charges and optical vibrations at Γ", "method": {"name": "the dielectric response, starting from the crystal as relaxed in PBE", "program": "our DFT code", "as_run": ["Our DFT code calculated the response to a field and the vibrations at Γ by perturbation theory in PBE, for the relaxed crystal, in its magnetic order and averaged over that order's domains. The k-mesh may be coarse for the vibrations. It wasn't refined further, since a small error in their forces would change the static permittivity by under 4%."], "in_general": "Perturbation theory gives the electronic permittivity and, except in most magnets, the Born charges. Where it can't take the ground state's functional, another stands in. Harmonic vibrations give the ions' part. Against measurements, r²SCAN's electronic permittivity was typically 5% off (HSE06's 2%), at worst 31% high or 66% low, and the top frequency 3%. Across 120 crystals, r²SCAN's static permittivity was typically 4% off below 20, and 21% above. Our DFT code gives the electrons' response and force constants. A repeat uses VASP. Our own scripts take slopes where runs give only forces or Berry phases, impose symmetry and sum rules, find the modes, and apply Gonze and Lee's formulas.", "caveats": ["In our tests r²SCAN's ε∞ was 7% above measurement in GaAs, but 29% in Cu₂O, whose band edge has d states."]}, "caution": "Some of these results are doubtful; see the notes after them.", "values": {"electronic_permittivity": null, "static_permittivity": null, "refractive_index": null, "birefringence": null, "lowest_optical_vibration_at_Γ_in_cm⁻¹": null, "highest_vibration_at_Γ_without_the_longitudinal_shift_in_cm⁻¹": null, "highest_vibration_at_Γ_with_the_longitudinal_shift_in_cm⁻¹": null}, "structure": {"cell": {"a": 5.414, "c": 10.729}, "sites": [["Cu", "4d", 0, 0.5, 0.25], ["Co", "2a", 0, 0, 0], ["Sn", "2b", 0, 0, 0.5], ["S", "8i", 0.2308, 0.2308, 0.1312]], "relaxed_in": "PBE", "starting_structure": "a measured one from the Crystallography Open Database"}, "notes_on_the_results": {"notes": ["Our DFT code calculated the response to a field and the vibrations at Γ by perturbation theory in PBE, for the relaxed crystal, in its magnetic order and averaged over that order's domains. The k-mesh may be coarse for the vibrations. It wasn't refined further, since a small error in their forces would change the static permittivity by under 4%.", "This tool's values are printed only as calculated, and are too unsure to count as results. In PBE the least direct gap is only 0.16 eV, which is under the limit that we set for relying on the response to a field. The response to a field didn't converge with the k-points. Our DFT code puts the error of ε∞ at 6.2.", "Electronic permittivity ε∞, with the ions held: 24.80 in the plane of a and b and 25.79 along c, with a mean of 25.13. Well below the gap and above the vibrations, the mean gives a refractive index of 5.013, and the birefringence is 0.099, with the higher index for a field along c. In PBE, whose gaps are usually too narrow, the least direct gap is only 0.16 eV, so the index and the figures that follow from it may be too large. In our tests r²SCAN's ε∞ was 7% above measurement in GaAs, but 29% in Cu₂O, whose band edge has d states.", "Born charges in e, as means over directions: Cu +0.72, Co +0.73, Sn +3.17 (principal values +2.49, +3.51 and +3.51), S −1.34 (principal values −2.17, −1.05 and −0.79).", "Static permittivity, with the ions free and the cell held: 26.9 in the plane of a and b and 27.0 along c, with a mean of 26.9. Of the 1.79 that the ions add to the mean, 0.58 comes from the vibration at 305 cm⁻¹ (kinetic energy 76% S and 17% Co), 0.32 from that at 248 cm⁻¹ (74% S and 22% Cu) and 0.24 from that at 298 cm⁻¹ (61% S and 28% Co). The lowest vibration that adds 0.1 or more is at 105 cm⁻¹ (58% Cu, 19% Co and 15% S), and adds 0.12. The polar vibrations' mean frequency, weighted by what each adds and taken over inverse squares, is 196 cm⁻¹.", "Optical vibrations at Γ, without the longitudinal shift, in cm⁻¹: 81* (×2), 86, 105* (×2), 106*, 156*, 162* (×2), 248* (×2), 255, 269, 291, 297* (×2), 298*, 299, 305* (×2), 314*. Those marked * are infrared-active. The lowest one's kinetic energy is 47% Cu, 30% Sn and 16% S, and the highest one's 83% S and 10% Co. With the field that a long polar wave brings, the highest frequency in any direction is 315 cm⁻¹."], "on_the_method": {"caveats": ["This tool's values are printed only as calculated, and are too unsure to count as results.", "In PBE, whose gaps are usually too narrow, the least direct gap is only 0.16 eV, so the index and the figures that follow from it may be too large."]}}, "run_times": {"this_calculation": ["Our DFT code, PBE DFPT Γ-point phonons, permittivity and Born charges with their ground state (16 atoms, 120 k-points, 1,320-point k-mesh for the field's response in a reduced basis, spin-polarised): 22 min on 32 vCPUs (AMD EPYC).", "Our DFT code, PBE DFPT permittivity and Born charges with their ground state (16 atoms, 480 k-points, 1,536-point k-mesh for the field's response in a reduced basis, spin-polarised): 17 min on 32 vCPUs (AMD EPYC).", "Together these used 21 vCPU-hours."]}}